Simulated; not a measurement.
{"layers_of": "Cp", "formula": "C5H5", "series": "Only the coverage changes.", "abbreviations": {"Cp": "cyclopentadienyl, C5H5"}, "face": "C49-TiSi₂(021)", "about": "Part of a network of reactions for the thermal atomic layer deposition of TiSi2 on itself. The slab was cut from the crystal at rev-vdW-DF2's lattice (a = 3.537, b = 13.585, c = 3.572 Å), and is 8.6 Å thick, with its lowest 56% of atoms held and Si outermost. In rev-vdW-DF2 it had the lowest surface energy, by only 0.1%, of 34 endings of 9 low-index faces that aren't polar, each in its smallest cell, at chemical potentials midway between those of the film's equilibria with its two neighbouring solids. In rev-vdW-DF2's tests of this slab with Cl, CO and an adatom, a finer k-mesh than the energies' moved an energy of adsorption by up to 0.010 eV (0.7%), a wider cell (where the site was the same) by 0.01 eV (0.8%), and more held layers by 0.04 eV (3.3%), where the percentages are of those energies' mean size. By rev-vdW-DF2's static energies this ending would take up more Si even at the film's Si-poor limit, so a lone fragment here binds to a face that would probably be partly covered. The solid TiSi2 of a cycle's reactions is the usual form, against which this one's static energy is -0.015 eV an atom in rev-vdW-DF2. The film is taken to be this form of the crystal, though it may grow in another, or be amorphous.", "method": "Plane-wave PAW DFT in our DFT code. rev-vdW-DF2 made the structures and vibrations, from starts that learned potentials proposed, and r²SCAN+rVV10, optB88-vdW and RPBE are single points on those structures. optB88-vdW is close kin to rev-vdW-DF2, so their agreement shows little. RPBE has no dispersion, so it binds large fragments too weakly, to the slab and to each other. A star marks what is adsorbed. Energies are electronic, with no zero-point energy unless they say so. PET-MAD ran with D3 dispersion. The slab is Ti30Si60, with its lowest 50 atoms held, in a cell of 1.36 nm² by 27.5 Å, with a dipole correction. Its k-mesh is 2×2 shifted for structures and 3×3 for energies, which are extrapolated from a Gaussian smearing of 0.2 eV. Each energy had a search for lower electronic states. rev-vdW-DF2's also tested for a magnet, and the other methods have spin only where it found one. Each layer is the lowest that was found with every copy whole and touching the slab, and with no atom of the slab over about 1.8 Å from its site. It has to repeat with the cell, so an order that doesn't fit is missed. Copies may not come within bonding distance, of about 1.25 single bonds, except by metal, Si or B atoms, or as bare P. Nothing here tests a layer against breaking up, or against a compound of the film. The cell holds only a few copies, and some counts can't pack evenly in it. So where the binding jumps, and by how much, depends on the cell as well as on the ligand. ", "known_errors": ["Against 9 binding energies of H, O and small molecules on Ru, Rh and Ir, derived from measurements, the mean absolute error was 0.33 eV (29% of the mean size) in rev-vdW-DF2, 0.49 (43%) in r²SCAN+rVV10, 0.33 (29%) in optB88-vdW and 0.29 (25%) in RPBE. In rev-vdW-DF2, all of them were too strong. RPBE's error is mostly that of NH₃ and two alkanes, which it binds too weakly or not at all. In rev-vdW-DF2, 7 differences between them of over 0.2 eV (0.61 on average) were 25% off, and 100% had the right sign. So rev-vdW-DF2 missed our pass mark (0.2 eV and 25%, with differences under 50% off and 85% right in sign). Trends between faces are barely tested. No measured case had a halogen, a precursor or a large ligand, or was on Mo or a compound.", "Against the 7 densest layers seen in vacuum on Ru and Rh, the mean absolute error was 0.10 of a layer (17% of the mean size) in rev-vdW-DF2, 0.14 (23%) in r²SCAN+rVV10, 0.10 (17%) in optB88-vdW and 0.08 (14%) in RPBE. Ours end where one more molecule binds by under 30 kT, partly at assumed temperatures, and Cl's and Br's were 56% and 31% too dense in rev-vdW-DF2, though slow sticking may limit the measured ones. Against 2 measured falls of binding with coverage on Ru, the mean absolute error was 0.18 eV (41% of the mean size) in rev-vdW-DF2, 0.15 (34%) in r²SCAN+rVV10, 0.18 (40%) in optB88-vdW and 0.07 (16%) in RPBE. So rev-vdW-DF2 met our pass mark (20% in the layers, and 0.2 eV and 50% in the falls). No measured case was of a large ligand, or on Mo or a compound.", "For 42 random fragments and faces, a search twice as long from another seed differed by 0.010 eV a copy on average over 216 counts (4% of their mean change with coverage), and 0.24 at worst, where no atom of the slab had moved by over 0.8 Å. Where one had, it was 0.037 eV a copy on average over 69 counts (11% of their mean change with coverage), and 0.23 at worst.", "In 54 random cases with no spin in the narrower cells, VASP's r²SCAN+rVV10 gave the changes in a copy's mean energy with coverage within 0.011 eV of this program's on average (2.4% of their mean size), and 0.05 eV at worst."], "search": "At each count the learned potential PET-MAD began 64 to 96 relaxations, of ordered and random arrangements and of changes to the lowest. Another learned potential also ranked the lowest, with short anneals. DFT relaxed up to 5 of each count, and a lower one may exist.", "reaction": "5 CH4(g) → (Cp)* + 7.5 H2(g)", "how_to_read": "A further copy's energy is the mean for those added since the row before. Structures have z from the clean slab's highest atom, and leave out H. Distances between copies leave out H.", "clean_face_in_rev-vdW-DF2": {"sides_Å": [[11.71, 0.0], [-1.65, 11.59]], "repeats_of_its_smallest_cell": 5, "work_function_eV": 4.95, "highest_atoms_Å": "Si 8.72 1.95 -2.32; Si 6.04 4.27 -2.32; Si 9.74 11.22 -2.32; Si 0.70 8.90 -2.32; Si 3.37 6.58 -2.32; Si 4.95 11.10 -1.83; Si 3.93 1.83 -1.83; Si 7.62 8.78 -1.83; Si 10.29 6.46 -1.83; Si 1.26 4.14 -1.83; Ti 3.24 9.13 -1.30; Ti 0.57 11.44 -1.30; Ti 5.91 6.81 -1.30; Ti 8.58 4.49 -1.31; Ti 11.25 2.17 -1.31; Ti 6.46 2.05 -1.03; Ti 3.79 4.37 -1.03; Ti 7.48 11.32 -1.03; Ti 10.16 9.00 -1.03; Ti 1.12 6.68 -1.03; Si 4.80 0.13 -0.28; Si 2.12 2.45 -0.28; Si 5.81 9.41 -0.28; Si 8.49 7.08 -0.28; Si -0.55 4.76 -0.28; Si 0.87 9.10 0.00; Si 9.91 11.42 0.00; Si 3.55 6.78 0.00; Si 6.22 4.46 0.00; Si 8.89 2.14 0.00"}, "layers": [{"copies": 1, "per_nm²": 0.7, "each_further_copy_eV": {"rev-vdW-DF2": 5.28, "r²SCAN+rVV10": 5.96, "optB88-vdW": 5.24, "RPBE": 6.79, "range": "1.55 eV, 27% of their mean size (0.72 eV without RPBE)", "signs": "agree"}, "in_rev-vdW-DF2": {"copies_by_their_bonds": {"C to 1 Si": 1}, "bonds_to_the_slab_Å": {"C–Si": "1.97"}, "mean_bader_charge_e": -0.61, "work_function_eV": 4.55, "largest_move_of_a_slab_atom_Å": 0.27, "structure_Å": "C 4.40 13.72 2.08; C 4.60 12.45 1.57; C 3.29 11.75 1.56; C 2.35 12.71 2.16; C 3.01 13.88 2.43"}}, {"copies": 2, "per_nm²": 1.5, "each_further_copy_eV": {"rev-vdW-DF2": 5.32, "r²SCAN+rVV10": 6.0, "optB88-vdW": 5.28, "RPBE": 6.86, "range": "1.58 eV, 27% of their mean size (0.72 eV without RPBE)", "signs": "agree"}, "mean_of_all_copies_eV": {"rev-vdW-DF2": 5.3, "r²SCAN+rVV10": 5.98, "optB88-vdW": 5.26, "RPBE": 6.82}, "in_rev-vdW-DF2": {"copies_by_their_bonds": {"C to 1 Si": 2}, "bonds_to_the_slab_Å": {"C–Si": "1.97"}, "to_the_nearest_other_copy_Å": "5.05", "mean_bader_charge_e": -0.64, "work_function_eV": 4.25, "largest_move_of_a_slab_atom_Å": 0.3, "structure_Å": "C 4.70 2.28 2.44; C 6.08 2.12 2.07; C 6.27 0.85 1.55; C 4.95 0.16 1.55; C 4.03 1.12 2.16; C -0.67 6.93 2.42; C 0.72 6.76 2.06; C 0.91 5.49 1.56; C -0.41 4.79 1.55; C -1.34 5.77 2.15"}}, {"copies": 3, "per_nm²": 2.2, "each_further_copy_eV": {"rev-vdW-DF2": 5.51, "r²SCAN+rVV10": 6.2, "optB88-vdW": 5.48, "RPBE": 7.14, "range": "1.66 eV, 27% of their mean size (0.72 eV without RPBE)", "signs": "agree"}, "mean_of_all_copies_eV": {"rev-vdW-DF2": 5.37, "r²SCAN+rVV10": 6.06, "optB88-vdW": 5.33, "RPBE": 6.93}, "in_rev-vdW-DF2": {"copies_by_their_bonds": {"C to 1 Si": 2, "C to 1 Si (×3)": 1}, "bonds_to_the_slab_Å": {"C–Si": "1.95 to 2.08"}, "to_the_nearest_other_copy_Å": "3.88 to 4.18", "mean_bader_charge_e": -0.95, "work_function_eV": 4.0, "largest_move_of_a_slab_atom_Å": 0.33, "structure_Å": "C -0.86 1.84 2.40; C 0.34 1.31 1.74; C 1.15 2.58 1.36; C 0.13 3.77 1.48; C -0.99 3.18 2.26; C 8.47 9.27 2.44; C 9.84 9.07 2.04; C 9.98 7.78 1.55; C 8.65 7.12 1.57; C 7.76 8.12 2.20; C 6.55 1.67 2.05; C 5.26 1.69 1.55; C 4.74 0.30 1.55; C 5.81 -0.49 2.17; C 6.88 0.32 2.42"}}, {"copies": 4, "per_nm²": 2.9, "each_further_copy_eV": {"rev-vdW-DF2": 5.51, "r²SCAN+rVV10": 6.22, "optB88-vdW": 5.39, "RPBE": 7.02, "range": "1.63 eV, 27% of their mean size (0.83 eV without RPBE)", "signs": "agree"}, "mean_of_all_copies_eV": {"rev-vdW-DF2": 5.4, "r²SCAN+rVV10": 6.1, "optB88-vdW": 5.35, "RPBE": 6.95}, "in_rev-vdW-DF2": {"copies_by_their_bonds": {"C to 1 Si": 3, "C to 1 Si (×3)": 1}, "bonds_to_the_slab_Å": {"C–Si": "1.96 to 2.09"}, "to_the_nearest_other_copy_Å": "3.41 to 3.85", "mean_bader_charge_e": -0.85, "work_function_eV": 4.08, "largest_move_of_a_slab_atom_Å": 0.38, "structure_Å": "C 9.75 0.24 3.10; C 10.60 -0.71 2.57; C 11.82 -0.04 2.10; C 11.67 1.35 2.52; C 10.42 1.52 3.07; C 4.72 2.29 2.45; C 4.04 1.13 2.20; C 4.96 0.16 1.57; C 6.27 0.85 1.56; C 6.10 2.13 2.06; C -0.64 6.96 2.38; C 0.76 6.80 2.03; C 0.95 5.51 1.55; C -0.36 4.82 1.54; C -1.30 5.79 2.12; C 5.40 6.47 2.39; C 6.63 5.97 1.75; C 7.42 7.26 1.38; C 6.38 8.42 1.46; C 5.25 7.82 2.22"}}, {"copies": 5, "per_nm²": 3.7, "mean_of_all_copies_eV": {"rev-vdW-DF2": 5.56, "r²SCAN+rVV10": 6.25, "optB88-vdW": 5.48, "RPBE": 7.11}, "in_rev-vdW-DF2": {"copies_by_their_bonds": {"C to 1 Si": 4, "C to 1 Si and 1 Ti (×2); C to 2 Ti": 1}, "bonds_to_the_slab_Å": {"C–Si": "1.97 to 2.05", "C–Ti": "2.33 to 2.46"}, "to_the_nearest_other_copy_Å": "3.32 to 3.67", "mean_bader_charge_e": -0.81, "work_function_eV": 4.09, "largest_move_of_a_slab_atom_Å": 1.25, "structure_Å": "C 2.08 1.82 3.20; C 2.92 1.80 2.12; C 2.69 3.03 1.31; C 1.68 3.78 2.09; C 1.33 3.06 3.19; C 10.42 8.53 2.21; C 9.19 8.68 1.61; C 8.51 7.36 1.56; C 9.45 6.46 2.25; C 10.58 7.16 2.60; C 2.93 7.65 2.96; C 3.64 6.64 2.14; C 4.98 6.53 2.79; C 5.01 7.36 3.87; C 3.74 8.06 3.98; C 6.86 -1.28 2.03; C 5.81 -0.43 2.05; C 5.95 0.64 1.01; C 7.46 0.56 0.62; C 7.84 -0.89 0.98; C 9.02 0.99 3.67; C 7.94 1.95 3.72; C 8.26 3.03 2.96; C 9.59 2.80 2.33; C 10.01 1.47 2.86"}}, {"copies": 6, "per_nm²": 4.4, "mean_of_all_copies_eV": {"rev-vdW-DF2": 5.64, "r²SCAN+rVV10": 6.36, "optB88-vdW": 5.57, "RPBE": 7.25}, "in_rev-vdW-DF2": {"copies_by_their_bonds": {"C to 1 Si": 3, "C to 1 Si; H to 1 Ti": 2, "C to 1 Si (×2); C to 1 Si and 2 Ti; C to 1 Ti (×2)": 1}, "bonds_to_the_slab_Å": {"C–Si": "1.93 to 2.04", "C–Ti": "2.20 to 2.65", "H–Ti": "2.07 to 2.08"}, "to_the_nearest_other_copy_Å": "3.17 to 3.35", "mean_bader_charge_e": -0.89, "work_function_eV": 4.22, "largest_move_of_a_slab_atom_Å": 0.38, "structure_Å": "C 0.51 4.57 3.26; C -0.79 5.21 3.33; C -1.06 5.83 2.15; C 0.08 5.60 1.21; C 1.04 4.80 2.02; C 6.83 9.02 1.23; C 7.41 10.42 1.04; C 8.91 10.29 0.99; C 9.31 8.84 1.02; C 8.03 8.03 1.22; C 4.36 0.96 3.28; C 5.26 -0.18 3.32; C 5.93 -0.24 2.14; C 5.47 0.86 1.24; C 4.47 1.58 2.08; C 7.05 5.33 2.93; C 6.04 4.55 2.18; C 4.75 5.15 2.60; C 4.99 6.19 3.45; C 6.42 6.30 3.66; C 0.46 8.42 3.94; C -0.17 9.72 3.84; C 0.31 10.36 2.74; C 1.28 9.48 2.05; C 1.33 8.26 2.90; C 10.51 1.06 3.54; C 9.10 0.99 3.90; C 8.40 1.81 3.07; C 9.33 2.44 2.10; C 10.66 1.92 2.49"}}, {"copies": 7, "per_nm²": 5.2, "each_further_copy_eV": {"rev-vdW-DF2": 7.38, "r²SCAN+rVV10": 8.06, "optB88-vdW": 7.13, "RPBE": 9.43, "range": "2.30 eV, 29% of their mean size (0.93 eV without RPBE)", "signs": "agree"}, "mean_of_all_copies_eV": {"rev-vdW-DF2": 5.89, "r²SCAN+rVV10": 6.6, "optB88-vdW": 5.79, "RPBE": 7.57}, "in_rev-vdW-DF2": {"copies_by_their_bonds": {"C to 1 Si": 5, "C to 1 Si; H to 1 Ti": 2}, "bonds_to_the_slab_Å": {"C–Si": "1.96 to 2.08", "H–Ti": "2.09"}, "to_the_nearest_other_copy_Å": "2.89 to 3.20", "mean_bader_charge_e": -0.62, "work_function_eV": 4.07, "largest_move_of_a_slab_atom_Å": 0.27, "structure_Å": "C 1.92 2.60 2.41; C 2.93 2.84 1.33; C 4.20 2.32 1.94; C 3.95 1.93 3.21; C 2.54 2.05 3.50; C 1.80 10.58 2.53; C 1.90 9.33 1.76; C 1.73 8.26 2.76; C 1.53 8.83 3.98; C 1.59 10.27 3.84; C -0.92 6.08 3.48; C -1.28 6.35 2.20; C -0.21 5.83 1.28; C 0.77 5.23 2.21; C 0.33 5.36 3.50; C 10.38 11.22 2.13; C 10.39 9.82 2.63; C 9.81 9.78 3.86; C 9.37 11.11 4.22; C 9.70 11.97 3.22; C 7.54 2.79 3.91; C 7.55 1.93 2.85; C 8.83 2.11 2.11; C 9.50 3.22 2.82; C 8.73 3.60 3.88; C 4.14 5.89 2.92; C 5.22 5.06 3.09; C 6.30 5.52 2.25; C 5.87 6.68 1.61; C 4.47 6.93 1.94; C 5.31 9.84 3.23; C 5.14 10.48 2.05; C 6.35 10.25 1.19; C 7.23 9.43 2.05; C 6.60 9.19 3.24"}}], "denser_layers": "With 8 copies PET-MAD's relaxations left no such layer: two copies came within bonding distance (24 starts); a copy rose out of contact with the slab (7 starts); one of the slab's atoms left its site (1 start). DFT didn't try that count. So the last row is where the search ended, and a real layer may saturate before or after it.", "whether_the_methods_agree_on_further_copies": {"margin_eV": 0.05, "on_each_member's_sign": {"agree": 5, "disagree": 0}, "on_each_pair's_order": {"agree": 8, "disagree": 0, "too_close_to_tell": 2}}, "doubts": ["Some of these results are doubtful; see the notes after them."], "notes_on_the_results": {"doubts": ["With 5 in the cell, atoms of the slab move by up to 1.2 Å, which the listed structures don't show. So those energies include a lifting of atoms or a rebuilding of the face, which wasn't searched for itself. They can lie several eV a cell above the lowest, so no further copy's energy is listed between such a row and the next."]}, "run_times": ["a search for a fragment's layers with the learned potential PET-MAD (190 atoms): 3,642 s on 16 vCPUs (AMD EPYC).", "anneals by molecular dynamics, and relaxations with a learned potential, and not DFT, 7 runs (100 to 160 atoms): 82 to 142 s each on one shared H100.", "relaxations with a learned potential, and not DFT, 7 runs (100 to 160 atoms): 1 to 4 s each on one shared H100.", "rev-vdW-DF2 relaxation of a slab in our DFT code, 31 runs (90 to 160 atoms): 46 to 1,186 s each on 16 vCPUs (AMD EPYC, Intel Xeon).", "rev-vdW-DF2 single point on a slab in our DFT code, with a search for lower electronic states, 9 runs (90 to 160 atoms): 22 to 995 s each on 16 vCPUs (AMD EPYC, Intel Xeon).", "r²SCAN+rVV10 single point on a slab in our DFT code, with a search for lower electronic states, 8 runs (90 to 160 atoms): 124 to 525 s each on 16 vCPUs (AMD EPYC, Intel Xeon).", "optB88-vdW single point on a slab in our DFT code, with a search for lower electronic states, 8 runs (90 to 160 atoms): 48 to 140 s each on 16 vCPUs (AMD EPYC, Intel Xeon).", "RPBE single point on a slab in our DFT code, with a search for lower electronic states, 8 runs (90 to 160 atoms): 38 to 95 s each on 16 vCPUs (AMD EPYC, Intel Xeon)."]}